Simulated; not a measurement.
{"formula": "Cs2AcPu3O12", "space_group": "C2/m", "property": "electric field gradients and quadrupole couplings", "method": {"name": "r²SCAN+U (U = 1 eV on Pu)", "program": "dft", "known_error": "In our tests on 74 crystals, none a known magnet or with a U, 83 quadrupole couplings lay typically 10% from the measured ones, but small ones can be far off, and in four salts with nearly degenerate d orbitals Fe's Mössbauer splittings were mostly 1.6 to 3 times too large."}, "notes": ["The gradients are for atoms at rest. Vzz is the tensor's principal value of largest size. A coupling is the size of eQVzz/h, for the isotope's tabulated quadrupole moment Q (Stone, IAEA, INDC(NDS)-0833, 2021). A site's number counts its element's sites in the structure's order.", "Spin–orbit coupling is left out, which can move the gradients at and beside Pu. In our tests it moved some heavy elements' by next to nothing, and Bi's in Bi₂Se₃ by over half.", "We haven't compared a gradient at Ac with measurement, so the known error doesn't cover it.", "The gradients are those of the magnetic state, whose order, uneven filling of the orbitals or slight distortion can give a site a gradient or an asymmetry that the structure's symmetry forbids. Where it makes a site's atoms differ, the largest is given. An NQR line leaves out the hyperfine field of that order, which would split it.", "The remaining notes are on the crystal's structure and ground state.", "With spin–orbit coupling a gap in r²SCAN+U is usually too narrow, so it needn't be nearer the real one than the gap without.", "r²SCAN+U can choose the wrong magnetic order, or give one to a crystal that really has none.", "With a U, an order of the f orbitals can distort a crystal far more than it really does."], "caution": "Some of these results are doubtful; see the notes after them.", "values": {"sites": {"Cs": {"Vzz_1e21_V_per_m2": 7.52, "asymmetry": 0.63, "isotope": "133Cs", "quadrupole_coupling_size_MHz": 0.624, "highest_NQR_line_MHz": 0.128}, "Ac": {"Vzz_1e21_V_per_m2": -24.6, "asymmetry": 0.76}, "Pu1": {"Vzz_1e21_V_per_m2": null}, "Pu2": {"Vzz_1e21_V_per_m2": null}, "O1": {"Vzz_1e21_V_per_m2": 4.95, "asymmetry": 0.1, "Vzz_axis": "towards a neighbouring Pu", "isotope": "17O", "quadrupole_coupling_size_MHz": 3.07, "highest_NQR_line_MHz": 0.918}, "O2": {"Vzz_1e21_V_per_m2": -4.44, "asymmetry": 0.69, "Vzz_axis": "at 81° to its shortest bond (to Pu)", "isotope": "17O", "quadrupole_coupling_size_MHz": 2.75, "highest_NQR_line_MHz": 0.766}, "O3": {"Vzz_1e21_V_per_m2": 3.61, "asymmetry": 0.48, "Vzz_axis": "towards a neighbouring Pu", "isotope": "17O", "quadrupole_coupling_size_MHz": 2.24, "highest_NQR_line_MHz": 0.645}, "O4": {"Vzz_1e21_V_per_m2": 4.79, "asymmetry": 0.41, "Vzz_axis": "towards a neighbouring Pu", "isotope": "17O", "quadrupole_coupling_size_MHz": 2.97, "highest_NQR_line_MHz": 0.863}}}, "structure": {"cell": {"a": 12.813, "b": 8.032, "c": 7.111, "beta": 119.08}, "sites": [["Cs", "4i", 0.3923, 0, 0.6329], ["Ac", "2a", 0, 0, 0], ["Pu", "2c", 0, 0, 0.5], ["Pu", "4e", 0.25, 0.25, 0], ["O", "4i", 0.1355, 0, 0.4827], ["O", "4i", 0.3104, 0, 0.0138], ["O", "8j", 0.0627, 0.1754, 0.7547], ["O", "8j", 0.1957, 0.1894, 0.1885]], "relaxed_in": "r²SCAN+U (U = 1 eV on Pu)", "starting_structure": "a calculated one from the Alexandria database"}, "ground_state": {"method": "r²SCAN+U", "program": "dft", "energy_above_hull_meV_per_atom": 9, "magnetic_order": "ferromagnetic", "kind_of_order_is_decided_in_this_method": false}, "notes_on_the_results": {"notes": ["In 10²¹ V/m², Vzz comes out as +134 (asymmetry 0.42) at Pu1 and +85.3 (asymmetry 0.23) at Pu2. That isn't given as a value, since the f shell may be partly filled, and this calculation can't be relied on for which of its orbitals are filled.", "By Löwdin's projections, O1's p orbital along the axis of Vzz holds 1.41 electrons, and the two across it 1.54 each on average; O2's p orbital along the axis of Vzz holds 1.65 electrons, and the two across it 1.53 each on average; O4's p orbital along the axis of Vzz holds 1.43 electrons, and the two across it 1.57 each on average. These counts move charge from anions to cations, so they compare only between sites with like neighbours, and to about 0.03 electron. In our tests an imbalance of under 0.2 electron followed the gradient poorly.", "The remaining notes are on the crystal's structure and ground state.", "The crystal's relaxation moved far from the starting structure.", "The crystal's relaxation began in space group R-3m with 18 atoms in the primitive cell, and didn't keep that symmetry.", "The ground state's moments on plutonium are the spins alone, without the orbital moments that spin–orbit coupling brings. The real moments on plutonium, and their order, may be quite different, or they may vanish.", "The magnetic order is undecided, since the lowest states are too close to rank with confidence.", "The electrons with a U may settle in several states, and this is the lowest that a search found in this cell."]}, "run_times": {"this_property": ["r²SCAN+U single point with electric field gradients (18 atoms, 144 k-points, spin-polarised): 73 s on 16 vCPUs (Intel Xeon).", "r²SCAN+U single point (18 atoms, 144 k-points, spin-polarised): 84 s on 16 vCPUs (Intel Xeon).", "Together these used 42 vCPU-minutes."]}}